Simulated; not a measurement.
{"formula": "YZn3", "space_group": "Cmcm", "property": "Bader charges", "method": {"name": "r²SCAN, with Bader's analysis of the density", "program": "our DFT code", "known_error": "In our tests on over 100 crystals, our DFT code's and VASP's mean charges of an element differed by 0.01 e in the median, and by about 0.3 e at most, in perchlorates, where our DFT code's match a calculation with all the electrons."}, "notes": ["Sites are numbered by element in the order of the structure's list, and are given only where an element's atoms differ by 0.05 e or more.", "A Bader charge is not an oxidation state: in a salt it's usually smaller, and in an alloy it also counts how the atoms share the space.", "Our own script averages the atoms' charges, and gives any maximum of the density on a bond between two like atoms of a non-metal or metalloid to those atoms.", "Electrons between the atoms, as in an electride, count as an atom's unless the density has a maximum there."], "values": {"mean_charges_e": {"Y": 1.6, "Zn": -0.53}, "charges_of_unlike_sites_e": {"Zn1": -0.47, "Zn2": -0.56}, "mean_basin_volumes_Å3": {"Y": 16.2, "Zn": 19.1}}, "structure": {"cell": {"a": 6.488, "b": 10.496, "c": 4.318}, "sites": [["Y", "4c", 0, 0.152, 0.25], ["Zn", "4c", 0, 0.6536, 0.25], ["Zn", "8g", 0.2041, 0.4206, 0.25]], "relaxed_in": "r²SCAN", "starting_structure": "a calculated one from the Open Quantum Materials Database"}, "ground_state": {"method": "r²SCAN", "program": "our DFT code", "energy_above_hull_meV_per_atom": 54, "magnetic_order": "none"}, "notes_on_the_results": {"notes": ["The remaining notes are on the crystal's structure and ground state.", "The crystal lies 54 meV per atom above another structure of this formula, a measured one (COD 2106397) in space group Pnma."]}, "run_times": {"this_property": ["Our DFT code, r²SCAN single point with Bader charges (8 atoms, 576 k-points): 53 s on 4 vCPUs (Intel Xeon)."]}}